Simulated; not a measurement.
{"formula": "GdFeO3", "space_group": "Pnma", "property": "the electronic and static permittivities, Born charges and optical vibrations at Γ", "method": {"name": "the dielectric response, starting from the crystal as relaxed in r²SCAN", "program": "our DFT code", "run_in": "r²SCAN, with HSE06's ε∞", "as_run": ["Our DFT code calculated the vibrations at Γ and the Born charges in r²SCAN, from the forces and the Berry phases with atoms moved, for the relaxed crystal, in its magnetic order and averaged over that order's domains. Perturbation theory here doesn't take that functional with spin, so the electronic permittivity is HSE06's, on the same structure. In our tests HSE06's electronic permittivity was 5% below the measured one in MnO, and 7 to 25% below PBEsol+U's in four oxides."], "by_quantity": ["birefringence: HSE06, on the structure from r²SCAN, of the electrons alone, at long wavelengths; in size", "electronic permittivity: HSE06, on the structure from r²SCAN", "refractive index: HSE06, on the structure from r²SCAN, of the electrons alone, at long wavelengths"], "in_general": "Perturbation theory gives the electronic permittivity and, except in most magnets, the Born charges. Where it can't take the ground state's functional, another stands in. Harmonic vibrations give the ions' part. Against measurements, r²SCAN's electronic permittivity was typically 5% off (HSE06's 2%), at worst 31% high or 66% low, and the top frequency 3%. Across 120 crystals, r²SCAN's static permittivity was typically 4% off below 20, and 21% above. Our DFT code gives the electrons' response and force constants. A repeat uses VASP. Our own scripts take slopes where runs give only forces or Berry phases, impose symmetry and sum rules, find the modes, and apply Gonze and Lee's formulas."}, "notes": ["Our DFT code calculated the vibrations at Γ and the Born charges in r²SCAN, from the forces and the Berry phases with atoms moved, for the relaxed crystal, in its magnetic order and averaged over that order's domains. Perturbation theory here doesn't take that functional with spin, so the electronic permittivity is HSE06's, on the same structure. In our tests HSE06's electronic permittivity was 5% below the measured one in MnO, and 7 to 25% below PBEsol+U's in four oxides."], "structure": {"cell": {"a": 5.617, "b": 7.657, "c": 5.332}, "sites": [["Gd", "4c", 0.0651, 0.25, 0.4831], ["Fe", "4a", 0, 0, 0], ["O", "4c", 0.4665, 0.25, 0.6027], ["O", "8d", 0.1984, 0.5533, 0.6967]], "relaxed_in": "r²SCAN", "starting_structure": "a measured one from the Crystallography Open Database"}, "values": {"electronic_permittivity": "5.11 (in HSE06, on the structure from r²SCAN)", "static_permittivity": 30.8, "refractive_index": "2.26 (in HSE06, on the structure from r²SCAN)", "birefringence": "0.04 (in HSE06, on the structure from r²SCAN)", "lowest_optical_vibration_at_Γ_in_cm⁻¹": "81 (in r²SCAN)", "highest_vibration_at_Γ_without_the_longitudinal_shift_in_cm⁻¹": "626 (in r²SCAN)", "highest_vibration_at_Γ_with_the_longitudinal_shift_in_cm⁻¹": 666}, "notes_on_the_results": {"notes": ["Electronic permittivity ε∞, with the ions held: 5.19 along a, 5.01 along b and 5.11 along c, with a mean of 5.11. Well below the gap and above the vibrations, the mean gives a refractive index of 2.260, and the birefringence is 0.040.", "Born charges in e, as means over directions: Gd +4.00, Fe +4.35, O1 −2.80 (principal values −3.47, −2.88 and −2.05), O2 −2.78 (principal values −3.58, −2.47 and −2.28).", "Static permittivity, with the ions free and the cell held: 30.1 along a, 30.2 along b and 32.2 along c, with a mean of 30.8. Of the 25.7 that the ions add to the mean, 4.71 comes from the vibration at 230 cm⁻¹ (kinetic energy 60% Fe and 37% O), 4.41 from that at 228 cm⁻¹ (60% O and 36% Fe) and 2.93 from that at 162 cm⁻¹ (49% O, 40% Fe and 11% Gd). The lowest vibration that adds 0.1 or more is at 105 cm⁻¹ (78% Gd and 19% Fe), and adds 0.18. The polar vibrations' mean frequency, weighted by what each adds and taken over inverse squares, is 221 cm⁻¹.", "Optical vibrations at Γ, without the longitudinal shift, run from 81 to 626 cm⁻¹, and number 57. The lowest one's kinetic energy is 85% Gd, and the highest one's 100% O. With the field that a long polar wave brings, the highest frequency in any direction is 666 cm⁻¹, and that vibration's kinetic energy is 80% O and 15% Fe.", "For comparison, the crystal was relaxed again and calculated wholly in PBEsol, with a U of 3.5 eV on Fe. Its volume there is 0.7% smaller. That gives a mean electronic permittivity of 6.77 and a static one of 29.6, with the lowest vibration at 78 cm⁻¹."]}, "run_times": {"this_calculation": ["Our DFT code, r²SCAN finite-difference Γ-point phonons with their ground state (20 atoms, 72 k-points, spin-polarised): 19 min on 16 vCPUs (AMD EPYC).", "Our DFT code, r²SCAN single point with Berry-phase polarisation, 31 runs (20 atoms, 120 k-points, spin-polarised): 87 s to 4.3 min each on 16 vCPUs, summing to 79 min.", "Our DFT code, HSE06 single point (20 atoms, 24 k-points, spin-polarised): 4.4 min on 16 vCPUs (Intel Xeon).", "Our DFT code, HSE06 DFPT permittivity and Born charges with their ground state (20 atoms, 24 k-points, spin-polarised): 8.3 min on 32 vCPUs (AMD EPYC).", "Our DFT code, PBEsol+U single point (20 atoms, 36 k-points, spin-polarised): 26 s on 4 vCPUs (AMD EPYC).", "Our DFT code, PBEsol+U single point (20 atoms, 180 k-points, spin-polarised): 34 s on 16 vCPUs (AMD EPYC).", "Our DFT code, PBEsol+U relaxation (20 atoms, 36 k-points, spin-polarised, 7 steps): 46 s on 16 vCPUs (AMD EPYC).", "Our DFT code, PBEsol+U single point with band energies, 2 runs (20 atoms, 180 k-points, spin-polarised): 60 s (bands at 102 k-points) and 60 s (bands at 5 k-points) on 16 vCPUs.", "Our DFT code, PBEsol+U DFPT Γ-point phonons, permittivity and Born charges with their ground state (20 atoms, 72 k-points, 288-point k-mesh for the field's response in a reduced basis, spin-polarised): 33 min on 16 vCPUs (AMD EPYC).", "Together these used 41 vCPU-hours."]}}